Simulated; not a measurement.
{"formula": "LaYO3", "space_group": "Ibca", "property": "barrier to an ion's migration", "of": {"ion": "O", "charge": -2, "mechanism": "vacancy", "path": "the easiest"}, "method": {"name": "r²SCAN in a supercell, on paths from nudged elastic bands in the learned potential PET-MAD", "program": "The DFT code, with UPET 0.3.1 and ASE 3.30 for the paths", "known_error": "For doubly charged ions in crystals without moments we have compared only four barriers with measurements, which plain r²SCAN missed by 0.1 to 0.3 eV, three of them too low."}, "notes": ["The barrier is the least energy, above the lowest form of one isolated vacancy, at which the hops that were found join into an endless path. The energy to make the vacancy, its binding to other defects, and zero-point motion are left out.", "The supercell has 80 atoms and repeats every 11.0 Å, with the crystal's lattice held. The vacancy is made by removing O²⁻, against a uniform background charge, so no polaron goes with it.", "The potential's own figures and the hops' lengths come from structures that the learned potential PET-MAD relaxed and DFT didn't. The potential was trained on r²SCAN, and has no notion of charge.", "Within one search, any second potential only recalculates the energies, with no atom moved, and its figures aren't given here.", "An element's sites are numbered in the order in which the structure lists them.", "The search follows a limited number of forms and hops, and can miss a lower path.", "Fixed settings of the search for hops, unless a run says otherwise: BFGS relaxes the defect's forms to 0.015 eV/Å or for 150 steps, whichever comes first. Each hop is first relaxed halfway along, in up to 5 of the roomiest ways past the atoms in between. Only hops that may bear on a barrier, and a few more, get a band, by one of those ways. Another way gets one only if its middle lies below that band's top, so a lower way can be missed. A band starts with 5 to 9 images between its ends, and has springs of 1 eV/Å² and the improved tangent. FIRE moves it to 0.3 eV/Å or for 25 steps, and then, with its top image climbing and looser limits for the others, to 0.04 eV/Å or for 80 steps. A band that passes a resting place is split there. A top image that hasn't settled is then moved on its own, by BFGS. A hop is given up if its ends relax to other places, if over 0.12 eV/Å is left on its top image, or if an atom jumps over 2.2 Å between images. In a larger cell BFGS relaxes each form and saddle to 0.01 eV/Å or for 110 steps, with a saddle kept from moving along its band. Any band still running 120 minutes into the search is stopped, and so is any relaxation at 180 minutes.", "Fixed settings of DFT's correction of a hop: it takes up to 10 quasi-Newton steps, which start from the potential's force constants and move no atom over 0.2 Å. They end once the next is predicted to change the energy by under 0.02 eV, or 0.06 after the last that is allowed, and that change is added. A saddle whose first forces reach 0.15 eV/Å (rms) is also tested by a step off it, if any step is left.", "The remaining notes are on the crystal's structure and ground state.", "The gap in r²SCAN is typically 20 to 30% too narrow, by our tests."], "caution": "Some of these results are doubtful; see the notes after them.", "structure": {"cell": {"a": 10.971, "b": 10.992, "c": 11.023}, "sites": [["La", "8a", 0, 0, 0], ["La", "8d", 0.25, 0.2236, 0], ["Y", "8c", 0.2182, 0, 0.25], ["Y", "8e", 0, 0.25, 0.2779], ["O", "16f", 0.098, 0.142, 0.1342], ["O", "16f", 0.1308, 0.1037, 0.8497], ["O", "16f", 0.1404, 0.1262, 0.3907]], "relaxed_in": "r²SCAN", "starting_structure": "an ordered model of a disordered alloy, made by putting other elements into a structure from the Materials Project or the Crystallography Open Database and relaxing it with the learned potential PET-OMat"}, "values": {"barrier_eV": 0.86, "path_crosses_the_crystal": "along a", "hops_calculated_in_DFT": [{"between": "O3 and O3", "length_Å": 3.41, "direction": "along ⟨101⟩", "saddle_above_the_lowest_form_eV": 0.54}, {"between": "the split form on O1/O1 and O3", "atoms_move_in_step": false, "atoms_move_by_Å": [2.87, 1.66], "saddle_above_the_lowest_form_eV": 0.86}, {"between": "O1 and O3", "length_Å": 2.87, "saddle_above_the_lowest_form_eV": 0.86}, {"between": "the split form on O1/O1 and O3", "atoms_move_by_Å": [3.0, 1.66], "saddle_above_the_lowest_form_eV": 0.87}, {"between": "O2 and O2", "length_Å": 3.17, "direction": "along ⟨011⟩", "saddle_above_the_lowest_form_eV": 0.93}, {"between": "O1 and O3", "length_Å": 3.0, "saddle_above_the_lowest_form_eV": 0.94}, {"between": "the split form on O1/O1 and O2", "atoms_move_in_step": false, "atoms_move_by_Å": [3.01, 1.66], "saddle_above_the_lowest_form_eV": 1.01}], "energy_above_the_lowest_form_eV": {"the split form on O1/O1": 0.0, "O1": 0.16, "O2": 0.25, "O3": 0.35}, "neighbours_of_the_ion_that_moves_farthest": {"at_the_limiting_saddle": "2 Y at 2.12 to 2.16 Å and 5 O at 2.98 to 3.34 Å", "nearest_other_atom_there": "La at 3.19 Å", "nearest_Y_there_had_they_not_moved": "1.80 to 1.91 Å", "nearest_Y_when_it_is_on_its_lattice_site": "2 at 2.25 to 2.40 Å"}, "by_the_learned_potential_alone": {"barrier_without_size_correction_eV": null, "energies_along_the_limiting_hop_without_size_correction_eV": [0.0, 0.06, 0.16, 0.17, 0.39, 0.64, 0.75, 0.46, 0.2], "limiting_hop_bows_by_Å": 0.2}}, "ground_state": {"method": "r²SCAN", "program": "dft", "energy_above_hull_meV_per_atom": 32, "magnetic_order": "none"}, "notes_on_the_results": {"notes": ["As the potential relaxes it in this supercell, without DFT, the vacancy is split, with one O between two empty sites, O1 and O1, that lie 3.20 Å apart (that O has 1 Y at 2.16 Å and 4 La at 2.79 to 2.88 Å). It is 0.15 eV higher at O1, 0.16 eV higher at O2 and 0.19 eV higher at O3.", "The barrier isn't corrected for the strain between the defect and its periodic copies, which is often worth 0.1 eV. The potential's correction, from a cell of 320 atoms (19.0 Å), wasn't applied, since its energies shift there against each other by up to 0.32 eV, which is more than strain would explain, so the cell's size may matter more than usual.", "On the potential's vacancy and saddle, r²SCAN found forces of 0.10 eV/Å (rms). Relaxing them in r²SCAN moved atoms by up to 0.09 Å. That took 1 step for the vacancy and 1 step for the saddle.", "Of 33 candidate hops, the potential has a finished band for 21. With no correction for the cell's size, it has the limiting hop's top at 0.75 eV. The lowest hops that this calculation left to the potential are one from the split form on O1/O1 to O1, of 1.66 Å along ⟨221⟩, with its top at 0.16 eV; one from O1 to O2, of 3.01 Å, at 1.08 eV; one from O2 to O3, of 3.59 Å, at 1.09 eV. Those with no finished band include one from O1 to O3, of 3.75 Å along ⟨101⟩, whose roughly relaxed middle lies at 1.33 eV.", "Joining hops into one network in all three directions takes 0.87 eV, by a calculation that rests partly on structures which only the potential relaxed.", "The potential's own barrier has no value, since the vacancy's forms shift against each other by 0.32 eV between supercells of 80 and 320 atoms. Taken as they stand, its energies give 0.75 eV in this supercell.", "The remaining notes are on the crystal's structure and ground state.", "Another structure of this formula, one from the Materials Project in space group Pnma, lies 16 meV per atom below the crystal."]}, "run_times": {"this_property": ["The learned potential PET-MAD, relaxations and nudged elastic bands for a vacancy's hops, then single points of the smaller cell in PET-OMat (79 atoms, at least 21 paths, minima and saddles relaxed again with 319 atoms): 15 min on 16 vCPUs (AMD EPYC).", "The learned potential PET-MAD, finite-difference Hessian to precondition DFT's steps, 11 runs (79 atoms): 47 s to 1.7 min each on 4 vCPUs, summing to 15 min.", "r²SCAN single point, 25 runs (79 atoms, 1 k-point, charged cell): 23 to 37 s each on 4 vCPUs (AMD EPYC), summing to 13 min.", "Together these used 5.9 vCPU-hours."]}}